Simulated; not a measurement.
{"formula": "CaMg3Zn3", "space_group": "P2_1/m", "property": "optical response and colour of a metal", "method": {"name": "r²SCAN", "program": "dft", "known_error": "In our tests on 21 metals, its reflectance near 633 nm missed the measured one by 4 percentage points in the median, but by 19 to 28 in copper, TiN and AuAl₂, and in an earlier test by 38 in VN."}, "notes": ["The spectrum is that of independent particles, without local fields or spin–orbit coupling. The free electrons' damping isn't calculated, but taken as 0.1 eV. The transitions between bands are smeared by 0.1 eV, and their lifetimes, which would smooth peaks and dips, are left out.", "A reflectance is a flat surface's at normal incidence, and the colour is that of its mirror reflection in daylight. They and ε are means over polarisations. The film is free-standing and has that mean ε, and the sunlight is AM1.5G. The sphere is far smaller than the wavelength, and a value for a range is a mean over photon energy.", "The lowest plasmon is taken as the first energy at which ε₁ rises through zero with an ε₂ under 2, or under 5 if that zero is sharp. The strongest peak of energy loss can lie far higher. Over 8 eV ε₁ often grazes zero, so the plasmon can be many eV wide, and another zero could have counted. Its energy hasn't been tested against measurement."], "structure": {"cell": {"a": 7.947, "b": 4.34, "c": 8.909, "beta": 102.17}, "sites": [["Ca", "2e", 0.1135, 0.25, 0.3756], ["Mg", "2e", 0.2395, 0.25, 0.7985], ["Mg", "2e", 0.597, 0.25, 0.392], ["Mg", "2e", 0.8986, 0.25, 0.9355], ["Zn", "2e", 0.3186, 0.25, 0.1272], ["Zn", "2e", 0.6149, 0.25, 0.7054], ["Zn", "2e", 0.5864, 0.25, 0.0107]], "relaxed_in": "r²SCAN", "starting_structure": "a calculated one from the Alexandria database"}, "values": {"unscreened_plasma_energy_of_free_electrons_eV": 4.76, "least_unscreened_plasma_energy_over_polarisations_eV": 3.94, "polarisation_of_plasmon_and_onset": "in the direction in which the crystal conducts best", "lowest_plasmon_eV": 10.87, "interband_onset_eV": null, "reflectance_percent": {"450 nm": 73, "550 nm": 72, "633 nm": 69, "650 nm": 69}, "permittivity_at_633_nm": {"ε1": -14, "ε2": 20}, "interband_ε2": {"0.5 eV": 101, "0.75 eV": 78, "1 eV": 46, "1.25 eV": 32, "1.5 eV": 24, "2 eV": 20, "3 eV": 7.7, "5 eV": 2.6}, "plasmonic_quality_−ε1/ε2_at_633_nm": 0.69, "colour_CIELAB": {"L*": 88, "a*": -1, "b*": -1, "C*": 1}, "sunlight_absorbed_by_an_opaque_piece_percent": 25, "daylight_through_a_10_nm_film_percent": 21, "width_of_hyperbolic_range_eV": 0.0, "absorption_of_a_small_sphere_in_water_um2_per_um3": {"400 to 700 nm": 13, "700 to 1350 nm": 3.4}, "mean_interband_ε2_from_800_to_2500_nm": 52}, "ground_state": {"method": "r²SCAN", "program": "dft", "energy_above_hull_meV_per_atom": 90, "magnetic_order": "none"}, "notes_on_the_results": {"notes": ["The free electrons' plasma energy is 4.76 eV (5.6 along b, 4.6 at 17° from a and 3.9 at 29° from c). The plasmon is given for light polarised in the direction in which the crystal conducts best. With the transitions between bands, the lowest plasmon lies at 10.87 eV, where that polarisation's ε₁ rises through zero and ε₂, with the free electrons' part, is 0.32.", "For light polarised in the direction in which the crystal conducts best, the ε₂ of the transitions between bands is already over 1 at 0.3 eV, the lowest energy that is looked at, so no onset is given. A clear window, in which it stays under 1 just above the plasmon, is looked for only where the plasmon lies under 5 eV.", "At 633 nm, by axis, ε is −21 + 18i at 26° from a, −12 + 20i at 39° from c and −8.3 + 22i along b. Depending on the polarisation, the reflectance runs from 63 to 76%, a contrast of 12 points by the unrounded values.", "The absorption of a small sphere of it in water has no strong, clear peak between 0.5 and 5 eV, but rises to 187 μm² per μm³ by 5 eV. The sphere's plasmon needs ε₁ near −3.5 and a small ε₂."]}, "run_times": {"this_property": ["r²SCAN single point with independent-particle optics (14 atoms, 210 k-points, 105-point k-mesh for the optics, 174 bands, k·p interpolation between the k-points): 49 s on 16 vCPUs (Intel Xeon)."]}}